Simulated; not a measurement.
{"formula": "TiRuSn", "space_group": "Pnma", "property": "electric field gradients and quadrupole couplings", "method": {"name": "r²SCAN", "program": "dft", "known_error": "In our tests on 74 crystals, none a known magnet or with a U, 83 quadrupole couplings lay typically 10% from the measured ones, but small ones can be far off, and in four salts with nearly degenerate d orbitals Fe's Mössbauer splittings were mostly 1.6 to 3 times too large."}, "notes": ["The gradients are for atoms at rest. Vzz is the tensor's principal value of largest size. A coupling is the size of eQVzz/h, for the isotope's tabulated quadrupole moment Q (Stone, IAEA, INDC(NDS)-0833, 2021).", "Spin–orbit coupling is left out, which can move the gradients at and beside Sn. In our tests it moved some heavy elements' by next to nothing, and Bi's in Bi₂Se₃ by over half.", "The gradients are those of the magnetic state, whose order, uneven filling of the orbitals or slight distortion can give a site a gradient or an asymmetry that the structure's symmetry forbids. Where it makes a site's atoms differ, the largest is given. An NQR line leaves out the hyperfine field of that order, which would split it.", "The remaining notes are on the crystal's structure and ground state.", "r²SCAN puts grey tin, the reference for Sn, about 0.1 eV per atom too far below white tin, the metal (against the real difference in Mehl et al., arXiv:2010.07168). So a metal's formation energy can be about 0.1 eV too high for each Sn atom, as our fit to measured intermetallics also finds, with a wide scatter. That changes its energy above the hull only where elemental Sn is a competing phase."], "caution": "Some of these results are doubtful; see the notes after them.", "values": {"sites": {"Ti": {"Vzz_1e21_V_per_m2": -2.06, "asymmetry": 0.05, "Vzz_axis": "at 51° to its shortest bond (to Ru)", "isotope": "49Ti", "quadrupole_coupling_size_MHz": 12.3, "highest_NQR_line_MHz": 2.63}, "Ru": {"Vzz_1e21_V_per_m2": 6.0, "asymmetry": 0.13, "isotope": "101Ru", "quadrupole_coupling_size_MHz": 66.8, "highest_NQR_line_MHz": 20.0}, "Sn": {"Vzz_1e21_V_per_m2": 11.3, "asymmetry": 0.07}}}, "structure": {"cell": {"a": 5.624, "b": 4.483, "c": 7.954}, "sites": [["Ti", "4c", 0.0224, 0.25, 0.2678], ["Ru", "4c", 0.1833, 0.25, 0.567], ["Sn", "4c", 0.1855, 0.25, 0.9091]], "relaxed_in": "r²SCAN", "starting_structure": "a guess, made by putting other elements into a known structure and scaling its cell"}, "ground_state": {"method": "r²SCAN", "program": "dft", "energy_above_hull_meV_per_atom": 153, "magnetic_order": "ferromagnetic"}, "notes_on_the_results": {"notes": ["Among the atoms of Ti, Vzz lies along 2 different directions.", "At Ru and Sn, a coarser mesh of k-points may change the gradient by up to a quarter, or by 0.04 × 10²¹ V/m² where it is small.", "The remaining notes are on the crystal's structure and ground state.", "The crystal's relaxation moved far from the starting structure.", "DFT often gives a metal weak moments that the real one lacks, so this one's may not be real."]}, "run_times": {"this_property": ["r²SCAN single point with electric field gradients, 2 runs (12 atoms, spin-polarised): 37 s (450 k-points) and 59 s (972 k-points) on 16 vCPUs (AMD EPYC)."]}}